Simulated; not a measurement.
{"formula": "MnNb2O6", "space_group": "Pbcn", "property": "relaxed structure and ground state", "method": {"name": "B3LYP", "program": "dft", "in_general": "The crystal is relaxed with density functional theory in a plane-wave PAW code, using B3LYP, a hybrid functional that was fitted to molecules, with a fifth of exact exchange, with spin. DFT starts from a learned potential's guess (PET-MAD or PET-OMat) where that lies near the starting structure, and from the starting structure too where the guess goes far. A few collinear magnetic orders are tried wherever a moment survives, and the relaxation keeps the starting symmetry unless such an order lowers it. All this is at 0 K, for perfectly ordered crystals, without zero-point energy, spin–orbit coupling, a Hubbard U or long-range dispersion forces. Here r²SCAN relaxes each crystal first and searches its magnetic orders. B3LYP then relaxes it again on a coarser k-mesh, and its energy is corrected to the usual mesh by the change that r²SCAN shows between the two. In HSE06, where we tested it, that leaves an error of about 2 meV per atom in an insulator, and up to 20 in a metal. Where both functionals give a crystal no moments and a gap of over 0.15 eV, and r²SCAN shows that the coarser mesh displaces its structure, that is corrected in the same way."}, "structure": {"cell": {"a": 14.518, "b": 5.856, "c": 5.117}, "sites": [["Mn", "4c", 0, 0.1755, 0.25], ["Nb", "8d", 0.1623, 0.3202, 0.7599], ["O", "8d", 0.082, 0.1217, 0.9027], ["O", "8d", 0.0997, 0.4, 0.4418], ["O", "8d", 0.2447, 0.369, 0.0888]], "relaxed_in": "B3LYP", "starting_structure": "a measured one from the Crystallography Open Database", "before_relaxation": {"space_group": "Pbcn", "cell": {"a": 14.424, "b": 5.761, "c": 5.084}, "sites": [["Mn", "4c", 0, 0.1903, 0.25], ["Nb", "8d", 0.1616, 0.3206, 0.7478], ["O", "8d", 0.0846, 0.1178, 0.9014], ["O", "8d", 0.0973, 0.3976, 0.4363], ["O", "8d", 0.2445, 0.3752, 0.0819]]}}, "values": {"volume_Å3_per_atom": 12.08, "density_g_per_cm3": 5.14, "formation_energy_eV_per_atom": -2.819, "band_gap_eV": 4.02, "least_direct_gap_eV": 4.07, "magnetic_order": "antiferromagnetic", "net_spin_moment_μB_per_formula_unit": 0.0, "largest_atomic_spin_moment_μB": 4.23}, "measured": ["Measured at an unlisted temperature: a = 14.424 Å, b = 5.761 Å and c = 5.084 Å (Weitzel, Zeitschrift für Kristallographie 144, 238, 1976; COD 8103682). The relaxed volume is 3.0% larger. In the measured cell, the relaxed fractional coordinates put every atom within 0.09 Å of its measured place."], "notes_on_the_results": {"notes": ["Relaxed MnNb₂O₆: space group Pbcn, 36 atoms in the primitive cell, 12.08 Å³ per atom, 5.14 g/cm³", "Neighbours: Mn has 6 O (2 at 2.16, 2 at 2.19 and 2 at 2.25 Å) [MnO₆ octahedron, angles 79 to 106°]. Nb has 6 O (5 at 1.80 to 2.09 and 1 at 2.35 Å) [NbO₆ octahedron, uneven bonds, angles 75 to 105°]. O1 has 1 Nb at 1.80 Å and 2 Mn at 2.16 and 2.25 Å. O2 has 2 Nb at 1.92 and 2.09 Å and 1 Mn at 2.19 Å. O3 has 3 Nb (1 at 1.95, 1 at 2.08 and 1 at 2.35 Å, the nearest two 133° apart). The shortest Mn–Mn distance is 3.28 Å, Nb–Nb 3.31 Å and Mn–Nb 3.54 Å.", "Formation energy: −2.819 eV per atom, from antiferromagnetic δ-Mn (space group Im-3m, not its usual form), bcc Nb (space group Im-3m) and O₂ molecules.", "Magnetism: antiferromagnetic, with no net moment. Spins are opposed in all of the Mn–Mn pairs at 3.28 Å and in all at 4.58 Å. The spins form alternating (101) layers, 2.4 Å apart. The moments within atomic spheres, whose radii are about 0.4 of each atom's shortest bond and so grow with it, are Mn ±4.23 μB. r²SCAN searched the magnetic orders from 11 collinear starts, and its best with opposed spins was then relaxed in B3LYP, as were parallel spins. In B3LYP it lies 4.4 meV per Mn below them. In r²SCAN itself, the best order with opposed spins lies 3.1 meV per Mn below parallel spins.", "r²SCAN had relaxed the crystal to 11.69 Å³ per atom.", "Band gap (B3LYP): 4.02 eV, indirect, from the zone-boundary point k = (0.5, 0, 0.5) to a point near k = (0.33, 0, 0). The least direct gap is 4.07 eV, at a point near k = (0, 0, 0.39). On this structure r²SCAN's gap is 2.44 eV, and its least direct gap is 2.47 eV. Here k is in the reciprocal axes of the conventional cell."]}, "run_times": {"this_calculation": ["The learned potential PET-OMat, first guess at the structure, which DFT may not use (36 atoms): 9 s on 4 vCPUs (AMD EPYC).", "r²SCAN single point, 8 runs (36 atoms, spin-polarised): from 18 s (16 k-points, light settings) to 50 s (18 k-points) on 4 vCPUs, summing to 4.4 min.", "r²SCAN single point, 13 runs (spin-polarised): from 6 s (36 atoms, 18 k-points, light settings) to 3.3 min (36 atoms, 100 k-points) on 16 vCPUs, summing to 9.1 min.", "r²SCAN relaxation (36 atoms, 24 k-points, spin-polarised, 7 steps): 69 s on 16 vCPUs (Intel Xeon).", "B3LYP single point, 2 runs (36 atoms, 18 k-points, spin-polarised): 5.4 to 7.3 min each on 16 vCPUs (Intel Xeon).", "PBEsol+U single point, 2 runs (36 atoms, 9 k-points, spin-polarised): 31 to 44 s each on 4 vCPUs (Intel Xeon).", "B3LYP single point, 2 runs (36 atoms, 18 k-points, spin-polarised): 4.8 to 7.9 min each on 16 vCPUs (AMD EPYC).", "B3LYP relaxation, 2 runs (36 atoms, 18 k-points, spin-polarised, 6 steps): 4.9 to 14 min each on 16 vCPUs (Intel Xeon).", "r²SCAN single point with band energies, 2 runs (36 atoms, 100 k-points, spin-polarised): 53 s (bands at 16 k-points) and 54 s (bands at 48 k-points) on 16 vCPUs (AMD EPYC).", "B3LYP single point with band energies (36 atoms, 18 k-points, bands at 4 k-points, spin-polarised): 1.7 min on 16 vCPUs (AMD EPYC).", "Together these used 16 vCPU-hours."]}}